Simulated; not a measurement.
{"formula": "Li2CuBr3", "space_group": "Imm2", "property": "refractive index and optical absorption", "method": {"name": "r²SCAN by independent particles, moved to HSE06's gap, without excitons, local fields, phonons or spin–orbit coupling", "program": "dft", "known_error": "In our tests on 54 crystals with direct gaps over 1.2 eV, it missed the refractive index measured below the gap by 3% on average, while Abbe numbers were about a quarter too high, and absorption near the edge was often only half the measured."}, "notes": ["The onsets share the error of HSE06's gap. In our tests on 80 compounds of Cu or Ag, HSE06 missed the measured gap by 0.35 eV on average, and was usually too narrow.", "The remaining notes are on the crystal's structure and ground state.", "r²SCAN binds monovalent Cu in halides too weakly against divalent Cu and the metal, by 0.3 to 0.5 eV for each Cu atom in our tests against measurement. So it makes the real CuCl, CuBr and CuI unstable, and halides with less Cu too stable.", "r²SCAN puts Cu's and Ag's filled d levels too high, so such a compound's gap is typically 1 to 2 eV too narrow, and can close."], "values": {"refractive_index_at_long_wavelengths": 1.76, "electronic_permittivity": 3.11, "refractive_index_at_589_nm": 1.8, "refractive_index_at_589_nm_by_polarisation": {"along a": 1.81, "along b": 1.79, "along c": 1.79}, "birefringence_at_long_wavelengths": 0.019, "birefringence_at_589_nm": 0.024, "abbe_number": 32, "onset_of_direct_absorption_at_1_per_μm_eV": 3.98, "onset_above_band_gap_eV": 0.17, "onset_of_direct_absorption_at_10_per_μm_eV": 5.1, "direct_absorption_at_589_nm_per_μm": 0, "efficiency_of_an_ideal_solar_cell_0.5_μm_thick_by_direct_absorption_percent": 0.1}, "structure": {"cell": {"a": 4.091, "b": 12.259, "c": 5.764}, "sites": [["Li", "4d", 0, 0.3347, 0], ["Cu", "2a", 0, 0, -0.0001], ["Br", "2b", 0, 0.5, 0.7375], ["Br", "4d", 0, 0.1641, 0.754]], "relaxed_in": "r²SCAN", "starting_structure": "a calculated one from the Alexandria database"}, "ground_state": {"method": "r²SCAN", "program": "dft", "energy_above_hull_meV_per_atom": 23, "magnetic_order": "none"}, "notes_on_the_results": {"notes": ["Every transition is moved up by 1.31 eV, which makes the least direct gap 3.81 eV, as in HSE06. That is also its band gap.", "The transition across r²SCAN's least direct gap, at Γ, is weak: its Kane energy 2|p|²/m is 0.63 eV, as a mean over polarisations (1.9 along a, 0.00 along b and 0.00 along c). The first transition at that point whose mean Kane energy is 1 eV or more lies 2.81 eV higher.", "Some polarisation reaches 1 per μm at 3.83 eV, and at 4.06 eV all of them do, a spread of 0.23 eV. By axis, it is first reached at 3.83 eV along a, 4.06 eV along b and 4.05 eV along c.", "Up to 11 eV, the mean ε₂, smoothed by 0.1 eV, has peaks of 0.70 at 5.1 eV and 7.0 at 9.2 eV."]}, "run_times": {"this_property": ["HSE06 single point with band energies (6 atoms, 72 k-points, bands at 1 k-point): 8 s on 16 vCPUs (Intel Xeon).", "r²SCAN single point with independent-particle optics (6 atoms, 135 k-points, 51 bands, k·p interpolation between the k-points): 53 s on 4 vCPUs (Intel Xeon).", "r²SCAN single point with independent-particle optics (6 atoms, 135 k-points, 1 k-point for the optics, 13 empty bands): 17 s on 4 vCPUs (Intel Xeon).", "Together these used 6.8 vCPU-minutes."]}}